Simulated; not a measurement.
{"formula": "Y2O2S", "space_group": "P-3m1", "property": "lattice thermal conductivity", "of": {"temperature_K": 300}, "method": {"name": "the phonons' Boltzmann equation with three-phonon, four-phonon and isotope scattering, and wave-like tunnelling between branches, on forces from r²SCAN", "program": "The DFT code, phono3py 4.13 and FourPhonon 1.3, with our own scripts for the force constants", "known_error": "In our test of r²SCAN near 300 K on 44 crystals that are bonded in three dimensions, it lay typically 13% above single crystals' measured values and 50% above polycrystals', and one in ten was off by a factor of 2."}, "notes": ["The crystal is taken as perfectly ordered, and any mixing of its elements on one kind of site, as in a solid solution, would usually lower the conductivity, and greatly if their masses differ widely.", "The conductivity is a mean over directions, for the perfect lattice as it is at 0 K, whether or not that survives to this temperature.", "The force constants were fitted to the forces in 114 randomly displaced supercells, with Born charges found by perturbation theory with r²SCAN.", "The strongest bonds set the cubic forces' share, which says little of a loosely held atom.", "The carriers' medians are weighted by the heat that each mode carries, and that of the free path needn't be the product of the other two. These medians follow whichever modes still carry the heat, so more scattering can raise them.", "Branches are counted from the lowest at each wavevector.", "The phonons' mesh has 2,601 wavevectors, and a listed mode's share of the heat is that of all its equivalent wavevectors together. The modes nearest Γ also stand for the longer waves that the mesh misses, so their shares, and those of the lowest frequencies, depend on the mesh.", "Tunnelling between branches is in the conductivity, and is left out of the shares of the heat and of the medians.", "The grains' walls are taken to scatter every phonon. The values by axis within one grain have the bulk crystal's tunnelling.", "Wavevectors q are in the reciprocal axes of the conventional cell.", "The remaining notes are on the crystal's structure and ground state.", "The gap in r²SCAN is typically 20 to 30% too narrow, by our tests."], "values": {"conductivity_W_per_m_K": 16, "conductivity_by_axis_W_per_m_K": {"a": 18, "b": 18, "c": 13}, "isotopically_pure_conductivity_W_per_m_K": 16, "conductivity_in_100_nm_grains_W_per_m_K": 9.0, "conductivity_by_axis_within_one_100_nm_grain_W_per_m_K": {"a": 11, "b": 11, "c": 5.8}, "frequency_below_which_heat_is_carried_in_100_nm_grains_cm-1": {"50%": 117, "90%": 227}, "percent_of_heat_by_the_lowest_three_branches_in_100_nm_grains": 71, "lattice_thermal_diffusivity_mm2_per_s": 7.5, "isochoric_heat_capacity_MJ_per_m3_K": 2.12, "heat_carriers": {"median_free_path_nm": 57, "median_speed_km_per_s": 3.4, "median_lifetime_ps": 17, "percent_of_heat_capacity_that_carries_half_the_heat": 1.5}, "frequency_below_which_heat_is_carried_cm-1": {"50%": 78, "90%": 186}, "percent_of_heat_by_frequency_cm-1": {"0 to 25": 3, "25 to 50": 24, "50 to 75": 20, "75 to 100": 14, "100 to 125": 11, "125 to 150": 10, "150 to 175": 6, "175 to 200": 4, "200 to 225": 2, "225 to 250": 2, "over 250": 4}, "percent_of_heat_by_branch": {"1": 27, "2": 27, "3": 29, "4": 6, "5": 5, "6": 1, "7 to 15": 6}, "modes_that_carry_the_most_heat": [{"branch": 3, "at": "q = (1/17, 0, 0)", "equivalent_wavevectors": 6, "frequency_cm-1": 40, "speed_km_per_s": 6.6, "lifetime_ps": 110, "percent_of_heat": 6.5}, {"branch": 3, "at": "q = (0, 0, 1/9)", "equivalent_wavevectors": 2, "frequency_cm-1": 37, "speed_km_per_s": 6.5, "lifetime_ps": 190, "percent_of_heat": 3.8}, {"branch": 3, "at": "q = (1/17, 0, 1/9)", "equivalent_wavevectors": 6, "frequency_cm-1": 56, "speed_km_per_s": 6.6, "lifetime_ps": 58, "percent_of_heat": 2.9}, {"branch": 1, "at": "q = (0, 1/17, 1/9)", "equivalent_wavevectors": 6, "frequency_cm-1": 31, "speed_km_per_s": 3.7, "lifetime_ps": 130, "percent_of_heat": 2.1}, {"branch": 2, "at": "q = (0, 1/17, 1/9)", "equivalent_wavevectors": 6, "frequency_cm-1": 32, "speed_km_per_s": 3.9, "lifetime_ps": 120, "percent_of_heat": 2.0}, {"branch": 1, "at": "q = (1/17, 0, 0)", "equivalent_wavevectors": 6, "frequency_cm-1": 21, "speed_km_per_s": 3.5, "lifetime_ps": 100, "percent_of_heat": 1.7}, {"branch": 3, "at": "q = (0, 1/17, 1/9)", "equivalent_wavevectors": 6, "frequency_cm-1": 54, "speed_km_per_s": 6.4, "lifetime_ps": 35, "percent_of_heat": 1.6}, {"branch": 1, "at": "q = (0, 2/17, 1/9)", "equivalent_wavevectors": 6, "frequency_cm-1": 48, "speed_km_per_s": 3.4, "lifetime_ps": 160, "percent_of_heat": 1.6}], "heat_capacity_weighted_anharmonic_linewidth_percent_of_frequency": 1.1, "cubic_forces_at_classical_thermal_displacements_percent_of_harmonic": 14, "four_phonon_percent_of_heat_carrying_phonons_scattering": 4, "tunnelling_percent_of_conductivity": 1}, "structure": {"cell": {"a": 3.792, "c": 6.6}, "sites": [["Y", "2d", "1/3", "2/3", 0.2831], ["O", "2d", "1/3", "2/3", 0.6292], ["S", "1a", 0, 0, 0]], "relaxed_in": "r²SCAN", "starting_structure": "a calculated one from the Materials Project"}, "ground_state": {"method": "r²SCAN", "program": "dft", "energy_above_hull_meV_per_atom": 0, "magnetic_order": "none"}, "notes_on_the_results": {"notes": ["The conductivity would be 4% higher without four-phonon scattering, and 2% lower in the relaxation-time approximation.", "Our own correction for the longest sound waves, which phono3py's mesh samples poorly, gives 10% of the conductivity.", "By the fitted force constants, the lowest optical mode at Γ is 141 cm⁻¹, moving the atoms mostly perpendicular to c, with 96% of its kinetic energy on Y; and the lowest mode of the waves that double the cell, at A, is 82 cm⁻¹, moving the atoms mostly perpendicular to c, with 87% of its kinetic energy on Y and 13% on O.", "A separate calculation of its harmonic spectrum, by frozen waves, found no imaginary mode at its own wavevectors."]}, "run_times": {"this_property": ["Drawing of randomly displaced supercells: 1 s on 4 vCPUs (AMD EPYC).", "r²SCAN single point, 118 runs: from 6 s (20 atoms, 8 k-points) to 23 s (30 atoms, 18 k-points) on 4 vCPUs (AMD EPYC), summing to 21 min.", "r²SCAN DFPT permittivity and Born charges with their ground state (5 atoms, 144 k-points, further k-points of its own for the field's response): 10 s on 4 vCPUs (AMD EPYC).", "phono3py and FourPhonon, phonon Boltzmann transport with three-phonon scattering and randomly sampled four-phonon processes, after a fit of force constants to given forces (5 atoms, 2,601 three-phonon q-points): 2.4 min on 16 vCPUs (Intel Xeon).", "Together these used 2.1 vCPU-hours."]}}